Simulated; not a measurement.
{"formula": "HfZrO4", "space_group": "I4_1md", "property": "spin–orbit splittings at the band edges", "method": {"name": "r²SCAN with spin–orbit coupling", "program": "dft", "known_error": "In our tests on 11 semiconductors with no atom heavier than tellurium, r²SCAN's split-off energies were typically 5% under the measured ones (in Carrier and Wei, arXiv:cond-mat/0403409), while its gaps are usually too narrow, and its spin splittings have had only one test against measurement (Sakano et al., arXiv:1205.3005)."}, "notes": ["The bands, and so the gap, were made self-consistent with spin–orbit coupling, with no atom moved.", "The remaining notes are on the crystal's structure and ground state.", "The gap in r²SCAN is typically 20 to 30% too narrow, by our tests."], "values": {"r²SCAN_gap_without_the_coupling_eV": 4.34, "r²SCAN_gap_with_the_coupling_eV": 4.35, "valence_top_at": "Γ", "conduction_bottom_at": "Γ", "valence_spin_splitting_meV": 0, "valence_spin_splitting_coefficient_α_eV_Å": "under 0.05", "conduction_spin_splitting_meV": 0, "conduction_spin_splitting_coefficient_α_eV_Å": "under 0.05"}, "structure": {"cell": {"a": 6.863, "c": 6.478}, "sites": [["Hf", "4a", 0, 0, 0], ["Zr", "4a", 0, 0, 0.5], ["O", "8b", 0, 0.1942, 0.7518], ["O", "8b", 0, 0.195, 0.2479]], "relaxed_in": "r²SCAN", "starting_structure": "a calculated one from the Alexandria database"}, "ground_state": {"method": "r²SCAN", "program": "dft", "energy_above_hull_meV_per_atom": 52, "magnetic_order": "none"}, "notes_on_the_results": {"notes": ["Without the coupling, neither edge is a threefold level that lies clear of the other bands, so no split-off energy is given.", "Spins at the valence edge: the band's two branches lie within 1 meV of each other. Near Γ they have no splitting that is linear in k, or one with a coefficient under 0.05 eV Å.", "Spins at the conduction edge: the band's two branches lie within 1 meV of each other. Near Γ they have no splitting that is linear in k, or one with a coefficient under 0.05 eV Å.", "The remaining notes are on the crystal's structure and ground state.", "Another structure of this formula, one from the Materials Project in space group I4_1md too but with its atoms arranged differently, lies 14 meV per atom below the crystal."]}, "run_times": {"this_property": ["r²SCAN+SOC single point with band energies (12 atoms, 4×4×4 k-mesh, with a search for the band edges over many further k-points): 13 s on 16 vCPUs (AMD EPYC)."]}}